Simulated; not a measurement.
{"formula": "MnPt2Zn2", "space_group": "Cmmm", "property": "magnetic ground state among collinear orders", "method": {"name": "r²SCAN", "program": "dft", "known_error": "On metals of V to Ni other than oxides and halides in our tests, it told rightly whether a magnet has a net moment or is an antiferromagnet in 82 of 96, made strong magnets' net moments 14% too large on average, and gave moments to 13 of 22 that have no magnetic order. Its competing phases and elements may have used any of our builds. Put on one zero, their energies agreed within 0.13 meV per atom in nine of ten, but about one magnetic run in fifty ended in another state."}, "notes": ["The moments are spins alone, and a site's is that within a sphere whose radius is about 0.4 of its atom's shortest bond.", "The values with spin–orbit coupling rest on a further run, with no atom moved and the spins started along c. All the others leave it out.", "Plain r²SCAN's moments in the antiferromagnetic metals that we tested were about right where the measured ones are large, but 1 to 2 μB too high where those are about 2 μB or less. Plain r²SCAN also gives moments, small or large, to many metals that have no magnetic order."], "caution": "Some of these results are doubtful; see the notes after them.", "values": {"magnetic_order": "antiferromagnetic", "kind_of_order_is_decided_in_this_method": true, "net_moment_μB_per_formula_unit": 0.0, "site_moments_μB": {"Mn": [4.02, -4.02]}, "with_spin_orbit": {"sizes_of_spin_moments_μB": {"Mn": 4.01}}, "without_it_on_the_same_k_points": {"sizes_of_spin_moments_μB": {"Mn": 4.02}}, "list_of_orders": [{"order": "spins opposed in all of the Mn–Mn pairs at 2.79 Å, half at 3.89 Å and 1/4 at 6.94 Å", "energy_meV_per_magnetic_atom": -65}, {"order": "spins opposed in all of the Mn–Mn pairs at 2.79 Å, none at 3.89 Å and half at 6.94 Å", "energy_meV_per_magnetic_atom": -65}, {"order": "the ground state's order (spins opposed in all of the Mn–Mn pairs at 2.79 Å, none at 3.89 Å and all at 6.94 Å)", "energy_meV_per_magnetic_atom": -59}, {"order": "spins opposed in all of the Mn–Mn pairs at 2.79 Å, none at 3.89 Å and none at 6.94 Å", "energy_meV_per_magnetic_atom": -40}, {"order": "parallel spins", "energy_meV_per_magnetic_atom": 0}]}, "structure": {"cell": {"a": 3.85, "b": 13.502, "c": 2.773}, "sites": [["Mn", "2a", 0, 0, 0], ["Pt", "4j", 0, 0.3903, 0.5], ["Zn", "4i", 0, 0.1954, 0]], "relaxed_in": "r²SCAN", "starting_structure": "a calculated one from the Alexandria database"}, "ground_state": {"method": "r²SCAN", "program": "dft", "energy_above_hull_meV_per_atom": 77}, "notes_on_the_results": {"notes": ["By their coarse meshes of k-points, the list's energies can be several meV off.", "Spins are opposed in all of the Mn–Mn pairs at 2.77 Å and in none at 3.85 Å.", "This is the lowest state found from ten collinear starts. The list's distances and energies, per Mn, are from rougher runs with fewer k-points, on the structure relaxed from parallel spins. With the two compared states relaxed and with the full k-points, this state lies 79 meV per Mn below parallel spins. The order that is lowest in the list ends 11.0 meV per Mn above this one. The list leaves out further states, from −36 up."]}}